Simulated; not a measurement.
{"formula": "CuMg2InSe4", "space_group": "Cm", "property": "phonon spectrum", "method": {"name": "harmonic phonons by finite displacements in r²SCAN+rVV10", "program": "The DFT code for the forces and phonopy 4.13 for the interpolation, with our own scripts for the force constants and sums", "known_error": "In our tests of r²SCAN on insulators without moments, the highest optical frequency at Γ, without any longitudinal shift, was typically 1.3% from the measured one (91 crystals) and the entropy at 298 K 1.2% (62), with nine in ten within about 6 and 4%, but one soft polar mode was 30% too low."}, "notes": ["The force constants are from frozen waves at 6 distinct wavevectors, on a superlattice that is at least 8 Å across.", "The band gap in r²SCAN+rVV10 is too small for Born charges, so the LO–TO splitting is left out near Γ, and the top of each band of modes may be too low. So may the highest frequency, and any gap between the bands may be too wide or not be real.", "On a superlattice under 10 Å across the displacements may be off by 5% or more, since it has few of the long waves on which they rest.", "The sums over the modes are given whether or not the crystal survives to each temperature, and leave out anharmonicity and thermal expansion.", "An instability between the calculated wavevectors could be missed, as could a weak one to a uniform strain.", "The Debye temperature is that of a Debye spectrum with the same mean frequency, and can lie far from the usual one, which rests on the sound waves.", "The dispersion's lines are in the reciprocal axes of the conventional cell, and run from Γ up to the wave that doubles the primitive cell. A point with * is interpolated, which is least sure for the lowest branches, and can make a real mode imaginary. On a superlattice under 10 Å across, a low mode with * can be off by half or more, as one was in our test of HfVGe. Without the LO–TO splitting, its longitudinal modes may be too low at ζ = 0, and any interpolated point is less sure.", "Wavevectors q are in the reciprocal axes of the conventional cell.", "The remaining notes are on the crystal's structure and ground state.", "r²SCAN+rVV10 puts Cu's and Ag's filled d levels too high, so such a compound's gap is typically 0.6 to 1.1 eV too narrow, and can close."], "caution": "Some of these results are doubtful; see the notes after them.", "values": {"has_imaginary_modes": false, "highest_frequency_cm-1": 334, "optical_frequencies_at_gamma_cm-1": [44, 48, 52, 53, 63, 69, 125, 145, 172, 174, 175, 181, 183, 198, 216, 259, 268, 281, 303, 315, 322], "frequencies_at_zone_boundary_cm-1": {"q = (1, 0, 0)": [32, 34, 42, 43, 43, 68, 68, 86, 86, 122, 124, 157, 172, 174, 178, 184, 208, 221, 263, 268, 297, 303, 315, 325], "q = (0, 0, 1/2)": [37, 42, 42, 48, 61, 62, 75, 81, 102, 113, 135, 145, 165, 178, 178, 182, 199, 230, 265, 267, 281, 310, 314, 331], "q = (1, 0, 1/2)": [38, 42, 42, 46, 59, 63, 74, 76, 103, 116, 138, 143, 167, 175, 178, 182, 198, 231, 256, 267, 289, 314, 321, 323], "q = (1/2, 1/2, 1/2)": [45, 50, 54, 62, 65, 68, 72, 91, 127, 144, 155, 170, 176, 179, 180, 188, 198, 216, 260, 270, 286, 300, 308, 334], "q = (1/2, 1/2, 0)": [49, 54, 61, 66, 76, 80, 96, 97, 124, 140, 155, 162, 171, 173, 182, 187, 197, 222, 259, 270, 283, 297, 311, 325]}, "dispersion_cm-1": {"(ζ, 0, 0)": {"ζ = 0": [0, 0, 0, 44, 48, 52, 53, 63, 69, 125, 145, 172, 175, 175, 181, 183, 198, 216, 259, 268, 281, 303, 315, 322], "ζ = 1/4*": [11, 11, 25, 44, 47, 51, 55, 68, 69, 124, 144, 170, 174, 175, 180, 183, 200, 217, 260, 268, 285, 302, 315, 321], "ζ = 1/2*": [21, 21, 43, 47, 48, 50, 61, 68, 76, 124, 139, 164, 173, 175, 179, 184, 204, 218, 262, 268, 293, 301, 315, 322], "ζ = 3/4*": [28, 30, 42, 45, 45, 65, 68, 75, 84, 123, 130, 159, 172, 174, 178, 184, 207, 220, 263, 268, 298, 301, 315, 324], "ζ = 1": [32, 34, 42, 43, 43, 68, 68, 86, 86, 122, 124, 157, 172, 174, 178, 184, 208, 221, 263, 268, 297, 303, 315, 325]}, "(0, ζ, 0)": {"ζ = 0": [0, 0, 0, 44, 48, 52, 53, 63, 69, 125, 145, 172, 175, 175, 181, 183, 198, 216, 259, 268, 281, 303, 315, 322], "ζ = 1/4*": [28, 36, 41, 49, 62, 72, 80, 93, 108, 129, 146, 168, 173, 174, 181, 188, 196, 218, 257, 271, 280, 298, 315, 321], "ζ = 1/2*": [45, 57, 62, 65, 70, 88, 93, 101, 121, 139, 154, 163, 169, 176, 180, 188, 196, 222, 258, 271, 282, 297, 311, 325], "ζ = 3/4*": [41, 55, 59, 61, 69, 73, 87, 102, 109, 127, 131, 159, 163, 176, 179, 189, 202, 221, 261, 275, 290, 294, 319, 322], "ζ = 1": [32, 34, 42, 43, 43, 68, 68, 86, 86, 122, 124, 157, 172, 174, 178, 184, 208, 221, 263, 268, 297, 303, 315, 325]}, "(0, 0, ζ)": {"ζ = 0": [0, 0, 0, 44, 48, 52, 53, 63, 69, 125, 145, 172, 175, 175, 181, 183, 198, 216, 259, 268, 281, 303, 315, 322], "ζ = 1/8*": [9, 12, 28, 45, 52, 53, 57, 66, 69, 124, 144, 168, 173, 175, 180, 183, 199, 219, 260, 268, 281, 304, 315, 323], "ζ = 1/4*": [22, 23, 46, 52, 54, 55, 67, 69, 74, 123, 140, 158, 170, 176, 178, 183, 199, 224, 263, 268, 281, 306, 314, 326], "ζ = 3/8*": [32, 34, 44, 52, 57, 65, 70, 77, 89, 120, 137, 149, 166, 177, 178, 182, 200, 229, 265, 267, 281, 308, 314, 330], "ζ = 1/2": [37, 42, 42, 48, 61, 62, 75, 81, 102, 113, 135, 145, 165, 178, 178, 182, 199, 230, 265, 267, 281, 310, 314, 331]}}, "density_of_states": {"bin_width_cm-1": 20, "percent_of_modes": [0, 3, 13, 12, 6, 3, 6, 5, 13, 10, 2, 3, 2, 6, 6, 6, 4]}, "mean_frequency_cm-1": 163, "mean_frequency_by_element_cm-1": {"Cu": 106, "Mg": 254, "In": 120, "Se": 143}, "debye_temperature_of_the_mean_frequency_K": 313, "widest_gap_cm-1": 25, "branch_groups": [{"branches": 17, "range_cm-1": [0, 208], "kinetic_energy_percent": {"Se": 61, "Cu": 18, "In": 15}}, {"branches": 1, "range_cm-1": [216, 231], "kinetic_energy_percent": {"Se": 58, "In": 41}}, {"branches": 6, "range_cm-1": [256, 334], "kinetic_energy_percent": {"Mg": 81, "Se": 19}}], "zero_point_energy_meV_per_atom": 30.4, "vibrational_free_energy_meV_per_atom": {"50 K": 29, "100 K": 24, "200 K": 2, "298 K": -31, "600 K": -175, "1000 K": -424}, "vibrational_entropy_J_per_K_mol_atoms": {"50 K": 5.8, "100 K": 14.3, "200 K": 27.6, "298 K": 36.6, "600 K": 53.4, "1000 K": 66.0}, "isochoric_heat_capacity_J_per_K_mol_atoms": {"50 K": 8.7, "100 K": 16.0, "200 K": 21.7, "298 K": 23.4, "600 K": 24.5, "1000 K": 24.8}, "isochoric_specific_heat_at_298_K_J_per_g_K": 0.344, "mean_on_site_force_constant_N_per_m": {"Cu": 52, "Mg": 103, "In": 133, "Se": 120}, "rms_displacement_along_one_axis_at_298_K_Å": {"Cu": 0.16, "Mg": 0.136, "In": 0.13, "Se": 0.126}, "rms_displacement_along_one_axis_at_0_K_Å": {"Cu": 0.058, "Mg": 0.062, "In": 0.044, "Se": 0.046}, "rms_displacement_by_axis_at_298_K_Å": {"Cu": {"a": 0.16, "b": 0.148, "c": 0.17}, "Mg": {"a": 0.139, "b": 0.132, "c": 0.137}, "In": {"a": 0.13, "b": 0.124, "c": 0.13}, "Se": {"a": 0.126, "b": 0.121, "c": 0.128}}}, "structure": {"cell": {"a": 15.263, "b": 4.158, "c": 7.186, "beta": 118.16}, "sites": [["Cu", "2a", 0, 0, 0], ["Mg", "2a", 0.247, 0, 0.587], ["Mg", "2a", 0.743, 0, 0.0988], ["In", "2a", 0.4896, 0, 0.5177], ["Se", "2a", 0.1809, 0, 0.194], ["Se", "2a", 0.4372, 0, 0.809], ["Se", "2a", 0.6842, 0, 0.6994], ["Se", "2a", 0.9367, 0, 0.2609]], "relaxed_in": "r²SCAN+rVV10", "starting_structure": "a calculated one, made by putting other elements into a structure from the Materials Project or the Crystallography Open Database and relaxing it with the learned potential PET-OMat"}, "ground_state": {"method": "r²SCAN+rVV10", "program": "dft", "energy_above_hull_meV_per_atom": 45, "magnetic_order": "none"}, "notes_on_the_results": {"notes": ["With so small a gap the electrons are smeared by 0.15 eV, as a metal's are, which can put some of them across it.", "The zone's boundary is listed only where a wave doubles the cell. The softest mode there has 46% of its kinetic energy on Se, 27% on In and 27% on Cu, and moves the atoms mostly along b. Cu moves furthest."]}, "run_times": {"this_property": ["r²SCAN+rVV10 single point, 131 runs: from 22 s (8 atoms, 480 k-points) to 92 s (16 atoms, 240 k-points) on 16 vCPUs (AMD EPYC), summing to 2.1 h.", "phonopy, phonon spectrum and thermal properties from given force constants (8 atoms): 1 s on 4 vCPUs (Intel Xeon).", "phonopy, phonon density of states from given force constants (8 atoms): 1 s on 4 vCPUs (Intel Xeon).", "phonopy, phonon dispersion from given force constants (8 atoms): 1 s on 4 vCPUs (Intel Xeon).", "Together these used 33 vCPU-hours."]}}